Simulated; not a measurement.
{"material": "A free film of monoclinic (P2₁/c) ZrO2 with (010) faces, 6 layers of cations thick, at its crystal's own lattice, with 2 × (O replaced by 2 F) on each face of the cell", "series": ["A free film of monoclinic (P2₁/c) ZrO2 with (010) faces, 6 layers of cations thick, at its crystal's own lattice, with both faces ended alike. What changes is the ending.", "A free film of ZrO2 with faces that come from the fluorite cube's {100}, 6 layers of cations thick, at its crystal's own lattice, with 2 × (O replaced by 2 F) on each face of the cell. What changes is the phase and its face.", "A free film of a compound in the phase monoclinic (P2₁/c) with (010) faces, 6 layers of cations thick, at its crystal's own lattice, with 2 × (O replaced by 2 F) on each face of the cell. What changes is the compound.", "A free film of monoclinic (P2₁/c) ZrO2 with (010) faces, 6 layers of cations thick, at its crystal's own lattice, with n × (O replaced by 2 F) on each face of the cell. What changes is the number n."], "method": "Plane-wave PAW DFT in VASP 6.6.1, with static nuclei and a 600 eV cutoff, on a neutral periodic film of Zr12O20F8 with 14 Å of vacuum and a dipole correction. It was cut from the crystal's r²SCAN+rVV10 structure (indexed on a cell of 5.130, 5.234 and 5.291 Å at 90.0°, 99.1° and 90.0°), with a face of 5.130 × 5.291 Å at 80.9°. Energies are on a 2×2 k-mesh that is shifted off Γ. Levels are on a 2×2 one with Γ, which can miss a band's edge, and so are HSE06's energies, as differences from r²SCAN+rVV10's. One-shot HSE06 is HSE06's energy and levels on r²SCAN+rVV10's orbitals, without self-consistency. There is no vibrational energy, substrate or electrode. The learned potential PET-MAD, with an electrostatic term of ours, relaxed 519 arrangements of a face on 1 cut of the crystal, with the inside held, and then 12 whole films. It also relaxed 3 starts made from the forms that like films take at another thickness or strain, in a smaller cell or in a like compound. With steps from PET-MAD, r²SCAN+rVV10 relaxed 1 structure. No larger cell was searched, and no other phase unless this film or a like one fell into it. Every atom was free, with no symmetry. The other functionals' values are single points on that structure and on its crystal's. By our own marks, a film keeps its phase if at most a twentieth of its middle layers' bonds break, as few are new, and as vectors they lie within 0.42 Å of the crystal's on average. A bond that moves by over 1.2 Å counts as broken.", "known_errors": ["We have no measured energy for this sort of ending.", "The crystals' ionisation energies in HSE06, one-shot or self-consistent, against 9 from photoemission on oxides and GaN: 7% off on average (our mark is 10%), and 3 are too large in size; the changes between them are 71% off (mark 50%), and 24 of 27 go the right way. This missed our marks.", "A search with twice the effort, from another seed, found a lower form, by over 0.02 J/m², in 3 of 34 films with an ending or moved ions that keep their phase. The largest gain was 0.09 J/m², or 8% of their mean surface energy.", "The records give the forms so found, but a film with no such start may have missed as much.", "In PBEsol, Quantum ESPRESSO's energies for each area differ from VASP's by 1.1% on average, in 82 of our bare films.", "On average over the 319 of our bare ZrO2 films that had both, one-shot HSE06 differs from self-consistent HSE06 by 0.2% in the energy for each area, +0.05 eV (+0.6%) in the ionisation energy and +0.12 eV (+2.4%) in the gap."], "thickness_at_the_crystal's_density_nm": 1.57, "r²SCAN+rVV10_phase": "Of the 42 bonds that its middle has as cut, it has broken 0, and it has made 0 new. As vectors they lie 0.02 Å from the crystal's. The coordination there is 6.7. So it keeps its phase.", "energies": {"about": "The film's energy over that of its crystal and the gases, for the area of its two faces, so it's their mean. The cell takes up 8 HF and gives off 4 H2O, as free molecules at 0 K.", "surface_energy_J_per_m2": {"r²SCAN+rVV10": -1.077, "r²SCAN": -1.211, "PBEsol": -1.025, "LDA": -1.141, "one-shot HSE06": -1.088, "HSE06": -1.094}, "the_compound's_usual_phase": "monoclinic (P2₁/c)", "the_film's_energy_over_that_phase's_crystal_and_the_gases_meV_per_cation": {"r²SCAN+rVV10": -300.3, "r²SCAN": -337.6, "PBEsol": -285.7, "LDA": -318.1, "one-shot HSE06": -303.2, "HSE06": -305.1}, "coverage": "7.46 × (O replaced by 2 F) per nm²", "energy_of_the_change_from_the_bare_film_eV": {"for": "each (O replaced by 2 F)", "r²SCAN+rVV10": -2.241, "r²SCAN": -2.173, "PBEsol": -1.97, "LDA": -2.276, "one-shot HSE06": -1.993, "HSE06": -1.999, "methods_agree_on_the_sign": "yes"}}, "r²SCAN+rVV10_stress": {"about": "The film's stress beyond its crystal's, as the mean of its two faces. It's positive where a face would shrink, and x is along the cell's first axis.", "surface_stress_N_per_m": {"xx": 0.15, "yy": -0.83, "xy": -0.3}}, "levels_eV": {"the_top's_vacuum_over_the_bottom's": {"r²SCAN+rVV10": 0.0, "r²SCAN": 0.0, "PBEsol": 0.0, "LDA": 0.0, "HSE06": 0.0}, "about_the_edges": "Against the vacuum beside each face. The film's own edges are its last filled and first empty levels, wherever in the film they lie. The crystal's edges are those of the bulk, placed by the mean potential at the middle layers' cations, so they leave out surface states and confinement.", "the_film's_own_edges": {"r²SCAN+rVV10": {"top": {"ionisation_energy": 9.12, "electron_affinity": 4.8}, "bottom": {"ionisation_energy": 9.11, "electron_affinity": 4.8}, "gap": 4.32}, "one-shot HSE06": {"top": {"ionisation_energy": 9.85, "electron_affinity": 4.36}, "bottom": {"ionisation_energy": 9.85, "electron_affinity": 4.36}, "gap": 5.49}, "HSE06": {"top": {"ionisation_energy": 9.95, "electron_affinity": 4.55}, "bottom": {"ionisation_energy": 9.95, "electron_affinity": 4.54}, "gap": 5.4}}, "the_crystal's_edges": {"r²SCAN+rVV10": {"top": {"ionisation_energy": 9.04, "electron_affinity": 4.9}, "bottom": {"ionisation_energy": 9.04, "electron_affinity": 4.9}, "gap": 4.14}, "one-shot HSE06": {"top": {"ionisation_energy": 9.77, "electron_affinity": 4.46}, "bottom": {"ionisation_energy": 9.77, "electron_affinity": 4.46}, "gap": 5.31}, "HSE06": {"top": {"ionisation_energy": 9.87, "electron_affinity": 4.65}, "bottom": {"ionisation_energy": 9.87, "electron_affinity": 4.65}, "gap": 5.22}}, "change_in_the_crystal's_ionisation_energy_from_the_bare_film_as_the_faces'_mean": {"r²SCAN+rVV10": 0.96, "one-shot HSE06": 0.96, "HSE06": 1.04, "methods_agree_on_the_sign": "yes"}}, "r²SCAN+rVV10_structure": {"about": "Coordinations are Hoppe's effective ones, with their weighted bond lengths. An anion's charge is Bader's, with its hydrogens'. A face's anions are those down to 1.2 Å under its outer layer of cations.", "space_group_within_0.05_A": "Pc", "its_cut_leaves_two_like_faces": true, "the_crystal": {"coordination": 6.7, "bond_A": 2.143, "bader_charge_e": 2.67, "anions": ["4 O on 3 cations at 2.10 Å, -1.31 e", "4 O on 4 cations at 2.21 Å, -1.36 e"]}, "layers_of_cations_from_the_top": {"coordination": [6.5, 6.7, 6.7, 6.7, 6.7, 6.5], "bond_A": [2.093, 2.143, 2.142, 2.142, 2.143, 2.093], "bader_charge_e": [2.76, 2.67, 2.67, 2.67, 2.67, 2.76]}, "spacings_between_them_A": [2.637, 2.619, 2.618, 2.619, 2.636], "their_changes_from_the_crystal's_percent": [0.8, 0.1, 0.1, 0.1, 0.8], "each_face's_anions_and_any_foreign_ones_inside": {"top": ["1 F on 1 cation at 1.89 Å, -0.66 e", "3 F on 2 cations at 2.11 Å, -0.74 e", "1 O on 3 cations at 2.10 Å, -1.31 e"], "bottom": ["1 F on 1 cation at 1.89 Å, -0.66 e", "3 F on 2 cations at 2.11 Å, -0.74 e", "1 O on 3 cations at 2.10 Å, -1.31 e"]}, "cell_A": [[5.13, 0.0, 0.0], [0.84, 5.224, 0.0], [0.0, 0.0, 30.4]], "fractional_positions": {"F": "0.0812 0.6648 0.7698; 0.5634 0.9830 0.7533; 0.5826 0.4912 0.7523; 0.0778 0.1633 0.7412; 0.0776 0.6630 0.2587; 0.5824 0.9911 0.2477; 0.5633 0.4829 0.2466; 0.0809 0.1641 0.2302", "Zr": "0.2841 0.7870 0.7251; 0.7230 0.2151 0.7068; 0.7297 0.7190 0.6367; 0.2812 0.2976 0.6217; 0.2817 0.7968 0.5502; 0.7280 0.2168 0.5358; 0.7280 0.7168 0.4641; 0.2817 0.2968 0.4497; 0.2811 0.7976 0.3782; 0.7297 0.2189 0.3633; 0.7230 0.7150 0.2932; 0.2840 0.2869 0.2749", "O": "0.9424 0.8508 0.6866; 0.4501 0.5280 0.6740; 0.4565 0.0291 0.6702; 0.9327 0.3487 0.6573; 0.0758 0.6670 0.6011; 0.5567 0.9866 0.5872; 0.5567 0.4866 0.5850; 0.0765 0.1676 0.5708; 0.9329 0.8466 0.5152; 0.4531 0.5270 0.5015; 0.4531 0.0270 0.4984; 0.9329 0.3466 0.4847; 0.0764 0.6676 0.4291; 0.5567 0.9865 0.4150; 0.5567 0.4866 0.4127; 0.0758 0.1669 0.3989; 0.9327 0.8487 0.3426; 0.4564 0.5290 0.3297; 0.4501 0.0280 0.3260; 0.9424 0.3508 0.3133"}}, "run_times": ["a crystal's r²SCAN+rVV10 relaxation in VASP, with steps from PET-MAD (12 atoms): 274 s on 16 vCPUs (AMD EPYC).", "a search of the faces with the learned potential PET-MAD, 5 runs (36 to 40 atoms): 86 to 183 s each on 16 vCPUs (AMD EPYC, Intel Xeon).", "a film's r²SCAN+rVV10 relaxation in VASP, with steps from PET-MAD, 2 runs (36 to 40 atoms): 477 to 672 s each on 16 vCPUs (AMD EPYC, Intel Xeon).", "relaxations with the learned potential PET-MAD, 4 runs (36 to 40 atoms): 33 to 49 s each on 8 vCPUs (AMD EPYC, Intel Xeon).", "a film's single points in VASP, in r²SCAN+rVV10, r²SCAN, PBEsol and the LDA, with Bader's charges by critic2, 2 runs (36 to 40 atoms): 552 to 1,533 s each on 16 vCPUs (AMD EPYC).", "a film's one-shot HSE06 single point in VASP, after one in r²SCAN+rVV10, 2 runs (36 to 40 atoms): 327 to 383 s each on 16 vCPUs (AMD EPYC).", "a film's HSE06 single point in VASP, after one in r²SCAN+rVV10, 2 runs (36 to 40 atoms): 2,090 to 3,247 s each on 32 vCPUs (AMD EPYC).", "a crystal's single points in VASP, in r²SCAN+rVV10, r²SCAN, PBEsol and the LDA, with Bader's charges by critic2 (12 atoms): 173 s on 8 vCPUs (AMD EPYC).", "a crystal's one-shot HSE06 single point in VASP, after one in r²SCAN+rVV10, 2 runs (12 atoms): 112 to 197 s each on 8 vCPUs (AMD EPYC).", "a crystal's HSE06 single point in VASP, after one in r²SCAN+rVV10 (12 atoms): 1,066 s on 16 vCPUs (AMD EPYC).", "a crystal's single points in VASP, in r²SCAN+rVV10, r²SCAN, PBEsol and the LDA, with Bader's charges by critic2 (12 atoms): 179 s on 16 vCPUs (AMD EPYC).", "a crystal's HSE06 single point in VASP, after one in r²SCAN+rVV10 (12 atoms): 1,148 s on 32 vCPUs (AMD EPYC).", "a molecule's r²SCAN+rVV10 relaxation in VASP, and its single points in the other functionals, 2 runs (2 to 3 atoms): 457 to 496 s each on 16 vCPUs (AMD EPYC)."]}